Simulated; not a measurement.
{"material": "amorphous Sb₁₇As₆Te₇₇", "family": "chalcogenide glasses", "design": {"Ge": 0, "As": 6, "Sb": 17, "Si": 0, "Ga": 0, "chalcogens": {"Te": 100}}, "nominal_atomic_percent": {"Sb": 17, "As": 6, "Te": 77.0}, "method": "One small cell of this glass, which a learned potential quenched from the melt. r²SCAN-D3 in the DFT code relaxed the atoms without spin, in a cell whose volume the potential had set, and HSE06 was run on the result. A gap lies between a cell's highest filled and lowest empty levels at Γ. The gap without tail states leaves about four orbitals per hundred atoms out of each band. The formation energy is from the elements' crystals, with no correction. The quench is many orders of magnitude faster than any real melt's, and the glass has no hydrogen or pores, so a deposited film may be denser or lighter. This composition may crystallise or unmix when it is really melted. In tests r²SCAN-D3 lowered the potential's resting cells by 20 to 75 meV/atom, so the potential's structures are approximate. No glass with Sb and without Ge was compared with measurements. In such selenides this potential has given Sb four Se at 2.72 Å, where measured Ge–Ga–Sb–Se glasses have three at 2.58 Å, so this network may be its artefact.", "check_against_measurements": "None of these values has been checked against measurements.", "atoms_in_the_cell": {"As": 5, "Sb": 13, "Te": 60}, "shows_crystalline_order": false, "formation_energy_ev_per_atom": 0.059, "r2scan_gap_ev": 0.223, "r2scan_gap_without_tail_states_ev": 0.667, "hse06_gap_ev": 0.351, "hse06_gap_without_tail_states_ev": 0.871, "relaxation": {"converged": true, "steps": 15, "energy_change_ev": -2.748, "largest_force_left_ev_per_angstrom": 0.057}, "structure_from_the_learned_potential": {"cubic_cell_side_angstrom": 13.874, "positions_angstrom": {"As": [[0.809, 4.147, 6.323], [9.45, 6.83, 10.062], [12.474, 3.491, 7.294], [9.623, 3.071, 10.006], [13.865, 6.43, 5.751]], "Sb": [[10.741, 11.022, 1.466], [8.85, 13.2, 11.053], [0.955, 1.935, 0.44], [6.632, 7.535, 2.685], [2.242, 0.72, 5.401], [2.642, 2.218, 9.328], [9.139, 1.234, 7.074], [3.59, 10.13, 0.149], [10.179, 2.105, 13.785], [13.455, 8.397, 9.686], [0.776, 7.279, 13.401], [11.785, 4.75, 2.47], [9.39, 0.476, 3.23]], "Te": [[1.651, 9.709, 7.239], [7.054, 9.834, 0.917], [10.61, 8.568, 8.398], [11.824, 13.638, 1.38], [0.683, 10.095, 0.089], [6.398, 9.37, 10.555], [4.019, 0.457, 0.876], [4.878, 2.507, 12.617], [1.707, 4.988, 8.813], [4.541, 2.153, 3.108], [8.123, 8.711, 6.544], [6.135, 11.861, 11.765], [7.965, 0.297, 13.616], [10.704, 10.866, 11.868], [12.92, 4.534, 9.706], [9.431, 11.379, 4.011], [5.148, 8.809, 5.451], [11.375, 5.51, 5.948], [2.565, 8.754, 4.207], [3.545, 7.653, 1.708], [2.256, 7.913, 11.081], [6.704, 5.387, 0.792], [9.825, 12.374, 7.927], [2.425, 3.792, 12.742], [13.123, 11.123, 10.454], [11.242, 1.172, 10.982], [7.184, 0.751, 5.145], [4.933, 6.547, 12.808], [4.551, 2.398, 7.23], [9.423, 7.522, 3.597], [6.545, 11.59, 3.032], [11.298, 1.321, 5.112], [7.375, 1.596, 9.749], [12.794, 3.932, 13.778], [5.64, 4.777, 10.688], [2.354, 11.53, 9.6], [8.269, 4.52, 7.017], [13.056, 11.832, 6.488], [8.938, 3.309, 2.35], [12.14, 7.363, 12.046], [6.599, 4.823, 4.827], [13.048, 9.833, 2.754], [7.02, 6.685, 8.738], [3.021, 12.935, 12.115], [0.211, 6.493, 3.087], [8.44, 8.234, 12.103], [3.967, 8.314, 8.002], [11.908, 9.488, 5.463], [0.433, 0.205, 12.1], [0.715, 0.773, 7.831], [0.156, 2.682, 3.783], [0.522, 12.599, 4.178], [10.474, 6.97, 1.08], [2.464, 4.111, 2.835], [7.348, 11.263, 7.441], [9.047, 4.296, 12.246], [3.555, 11.835, 2.472], [4.58, 13.037, 8.625], [4.126, 12.482, 5.944], [4.24, 5.014, 6.35]]}}, "structure_relaxed_by_dft": {"cubic_cell_side_angstrom": 13.874, "positions_angstrom": {"As": [[0.616, 3.842, 6.302], [9.327, 6.843, 10.115], [12.188, 3.621, 7.23], [9.528, 3.22, 10.088], [0.079, 6.266, 5.907]], "Sb": [[10.734, 11.477, 1.126], [8.897, 13.356, 11.074], [1.198, 1.946, 0.471], [6.552, 7.747, 2.549], [2.165, 0.531, 5.61], [2.514, 2.045, 9.554], [9.145, 1.462, 7.299], [3.387, 10.162, 13.788], [10.426, 2.223, 13.632], [13.269, 8.329, 9.642], [0.494, 7.463, 13.573], [12.063, 4.898, 2.483], [9.663, 0.608, 3.266]], "Te": [[1.418, 9.648, 7.256], [6.886, 9.933, 0.749], [10.664, 8.255, 8.269], [12.031, 0.083, 1.492], [0.461, 10.347, 13.771], [6.283, 9.508, 10.495], [4.19, 0.382, 0.848], [5.341, 2.306, 12.998], [1.924, 4.893, 9.263], [4.388, 1.796, 3.265], [7.77, 8.571, 6.592], [6.193, 12.097, 11.679], [8.254, 0.319, 13.812], [10.826, 10.976, 11.659], [13.032, 4.795, 9.5], [9.402, 11.456, 3.657], [5.084, 8.472, 5.551], [11.409, 5.603, 5.602], [2.312, 9.017, 3.785], [3.297, 7.709, 1.466], [2.253, 8.043, 11.462], [6.687, 5.479, 0.947], [9.73, 12.212, 8.093], [2.836, 3.578, 12.756], [13.122, 11.233, 10.084], [11.326, 1.378, 10.763], [7.276, 0.659, 5.418], [4.974, 6.637, 12.863], [4.378, 2.08, 7.386], [9.201, 7.538, 3.643], [6.476, 11.544, 2.936], [11.484, 1.158, 5.348], [7.31, 1.749, 9.775], [13.189, 4.109, 13.703], [5.609, 4.891, 10.783], [2.43, 11.257, 9.682], [8.533, 4.342, 6.714], [13.071, 11.626, 6.549], [9.512, 3.494, 2.338], [11.964, 7.436, 11.992], [6.422, 4.536, 4.983], [12.827, 9.978, 2.561], [6.854, 6.782, 8.972], [2.983, 13.129, 11.812], [0.699, 6.549, 3.42], [8.523, 8.64, 11.895], [3.747, 8.066, 7.952], [11.618, 9.489, 5.331], [0.325, 13.833, 12.477], [0.552, 0.626, 8.022], [0.081, 2.66, 3.996], [0.285, 12.543, 4.148], [10.683, 7.218, 1.287], [2.595, 3.915, 2.991], [7.587, 11.672, 6.518], [9.061, 4.416, 12.352], [3.369, 11.622, 2.463], [4.877, 12.221, 8.44], [3.919, 12.141, 5.828], [4.172, 4.806, 6.662]]}}, "run_times": ["a learned potential's quench at 0.5 K/ps in LAMMPS, 4 melts to a run, 4 runs (400 atoms): 4,234 to 5,151 s each on 4 vCPUs (AMD EPYC).", "a learned potential's quench of 6 small cells in LAMMPS (79 atoms): 222 s on 4 vCPUs (AMD EPYC).", "r²SCAN-D3 relaxation, 6 runs (78 to 79 atoms): 141 to 270 s each on 16 vCPUs (AMD EPYC, Intel Xeon).", "r²SCAN-D3 single point, 6 runs (78 to 79 atoms): 9 to 17 s each on 16 vCPUs (AMD EPYC, Intel Xeon).", "HSE06 single point, 6 runs (78 to 79 atoms): 32 to 50 s each on 16 vCPUs (AMD EPYC, Intel Xeon)."]}